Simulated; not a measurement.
{"material": "Na(110) on MoSi-ended Mo₃Si(001) (A15 structure)", "family": "metal films on silicides and a germanide", "design": {"metal": "Na(110)", "substrate": "Mo3Si(001):MoSi"}, "interface": "Na(110) on MoSi-ended Mo₃Si(001) (A15 structure)", "metal_structure": "bcc", "model": "A clean film on a clean face, at 0 K. It is strained to a common cell with at least six of its atoms to a layer, and never to a smaller one or a multiple of that, even where the two lattices match, so it usually meets the face at many different sites. The work of adhesion is the work to part them, or twice the metal's surface energy if that is less. The contact angle follows from it by the Young–Dupré equation.", "method": "r²SCAN+rVV10 with PAW at 450 eV, in the DFT code. The learned potential PET-MAD searched for the face's reconstruction and the film's placing, and DFT relaxed the lowest that it found, with the ceramic's lower half held and the film's outer layers rigid. There is no dipole correction. Each material's crystal and surface energy, and an insulator's band edges, were calculated once beforehand, and aren't among this design's timed runs.", "check_against_measurements": {"summary": "No measurement of wetting was found for these crystals, so the values are unchecked. On insulating oxides and halides, the same method's changes were 0.73 J/m² off, against 0.84 for predicting none.", "properties": {}}, "known_limit": "The work to part is the strained film's, while the metal's surface energy is the unstrained one. The contact angle, the cap on the work of adhesion and any interface energy therefore mix the two, and may be biased where the strain changes the film's area by over 5%, as it does in this cell. The size of that bias wasn't calculated.", "warnings": ["This face's ending names its highest atoms, or an ionic crystal's highest cation, which needn't make up its whole outer plane."], "caution": "Some of these results are doubtful; see the notes after them.", "work_of_adhesion_J_per_m2": 0.53, "work_to_part_J_per_m2": 1.61, "work_to_part_before_sides_relax_J_per_m2": 1.71, "work_to_part_by_PET_MAD_J_per_m2": 1.39, "given_back_as_sides_relax_J_per_m2": {"film": 0.07, "ceramic": 0.03}, "contact_angle_degrees": 0, "metal_surface_energy_J_per_m2": 0.26, "ceramic_surface_energy_mean_of_both_faces_J_per_m2": 3.13, "first_layer_above_highest_ceramic_atom_angstrom": 2.51, "first_layer_to_nearest_ceramic_atom": {"Na–Mo": {"least_angstrom": 3.1, "mean_angstrom": 3.15, "film_atoms": 6, "film_atoms_near_the_least": 6, "near_means_within_angstrom": 0.35}, "Na–Si": {"least_angstrom": 3.14, "mean_angstrom": 3.44, "film_atoms": 6, "film_atoms_near_the_least": 3, "near_means_within_angstrom": 0.35}}, "in_the_top_angstrom_of_a_cell_of_the_bare_face": "1 Si and 2 Mo", "area_angstrom2": 71.3, "film_principal_strains": [0.0028, -0.0545], "angle_as_laid_between_film_shortest_in_plane_bond_and_face_shortest_repeat_degrees": 26.6, "k_mesh": [4, 3, 1], "crystals": ["Mo₃Si is indexed in Pm-3n, with a = 4.874 Å, as DFT relaxed it. It started from the Crystallography Open Database's entry 1539541, which PET-MAD relaxed first."], "structure_relaxed_by_PET_MAD": {"cell_angstrom": [[4.874, 4.874, 0.0], [-9.748, 4.874, 0.0], [0.0, 0.0, 31.151]], "elements": ["Mo", "Mo", "Mo", "Mo", "Mo", "Mo", "Si", "Si", "Si", "Mo", "Mo", "Mo", "Mo", "Mo", "Mo", "Mo", "Mo", "Mo", "Si", "Si", "Si", "Mo", "Mo", "Mo", "Mo", "Mo", "Mo", "Mo", "Mo", "Mo", "Si", "Si", "Si", "Mo", "Mo", "Mo", "Mo", "Mo", "Mo", "Mo", "Mo", "Mo", "Si", "Si", "Si", "Mo", "Mo", "Mo", "Na", "Na", "Na", "Na", "Na", "Na", "Na", "Na", "Na", "Na", "Na", "Na", "Na", "Na", "Na", "Na", "Na", "Na", "Na", "Na", "Na", "Na", "Na", "Na"], "positions_angstrom": [[-3.632, 4.876, 13.739], [-8.513, 4.869, 13.738], [1.235, 4.872, 13.743], [-1.235, 4.874, 13.736], [-6.114, 4.87, 13.736], [3.631, 4.866, 13.74], [-2.437, 2.434, 13.815], [-2.435, 7.31, 13.843], [2.429, 2.429, 13.839], [-0.0, 7.312, 12.815], [-4.875, 7.308, 12.814], [0.001, 2.433, 12.811], [-2.437, 1.214, 11.432], [-2.438, 6.091, 11.436], [-7.311, 6.091, 11.435], [-2.439, 3.656, 11.432], [-2.439, 8.529, 11.438], [2.436, 3.654, 11.437], [-4.875, 4.874, 11.43], [-0.002, -0.001, 11.43], [0.0, 4.874, 11.428], [-4.873, 2.437, 10.324], [-4.873, 7.31, 10.323], [0.001, 2.435, 10.321], [-3.656, 4.874, 9.016], [-8.53, 4.874, 9.016], [1.218, 4.874, 9.016], [-1.218, 4.874, 9.016], [-6.093, 4.874, 9.016], [3.656, 4.874, 9.016], [-2.437, 2.437, 9.016], [-2.437, 7.311, 9.016], [2.437, 2.437, 9.016], [-0.0, 7.311, 7.788], [-4.874, 7.311, 7.788], [-0.0, 2.437, 7.788], [2.437, 6.087, 6.641], [-2.437, 6.087, 6.641], [-7.311, 6.087, 6.641], [-2.437, 3.661, 6.641], [-7.311, 3.661, 6.641], [2.437, 3.661, 6.641], [-4.874, 4.874, 6.46], [-4.874, 9.748, 6.46], [-0.0, 4.874, 6.46], [-4.873, 2.436, 5.5], [-4.873, 7.31, 5.5], [0.002, 2.436, 5.5], [0.197, 7.481, 15.958], [4.766, 7.197, 15.932], [-2.48, 9.687, 16.8], [2.709, 10.038, 16.788], [7.175, 9.52, 16.796], [-0.022, 12.124, 15.939], [0.188, 9.863, 19.506], [3.505, 8.15, 19.651], [6.912, 6.951, 19.684], [-2.288, 7.451, 19.73], [0.868, 5.913, 19.704], [4.513, 4.463, 19.586], [0.628, 7.924, 22.675], [3.877, 6.299, 22.675], [-2.622, 9.548, 22.675], [3.065, 10.361, 22.675], [6.314, 8.736, 22.675], [-0.185, 11.986, 22.675], [0.221, 9.955, 25.651], [3.471, 8.33, 25.651], [6.72, 6.705, 25.651], [-2.216, 7.518, 25.651], [1.034, 5.893, 25.651], [4.283, 4.268, 25.651]]}, "structure_relaxed_by_DFT": {"cell_angstrom": [[4.874, 4.874, 0.0], [-9.748, 4.874, 0.0], [0.0, 0.0, 31.151]], "elements": ["Mo", "Mo", "Mo", "Mo", "Mo", "Mo", "Si", "Si", "Si", "Mo", "Mo", "Mo", "Mo", "Mo", "Mo", "Mo", "Mo", "Mo", "Si", "Si", "Si", "Mo", "Mo", "Mo", "Mo", "Mo", "Mo", "Mo", "Mo", "Mo", "Si", "Si", "Si", "Mo", "Mo", "Mo", "Mo", "Mo", "Mo", "Mo", "Mo", "Mo", "Si", "Si", "Si", "Mo", "Mo", "Mo", "Na", "Na", "Na", "Na", "Na", "Na", "Na", "Na", "Na", "Na", "Na", "Na", "Na", "Na", "Na", "Na", "Na", "Na", "Na", "Na", "Na", "Na", "Na", "Na"], "positions_angstrom": [[-3.633, 4.877, 13.745], [-8.513, 4.872, 13.743], [1.235, 4.874, 13.741], [-1.228, 4.876, 13.741], [-6.105, 4.875, 13.744], [3.641, 4.872, 13.744], [-2.433, 2.438, 13.8], [-2.431, 7.313, 13.821], [2.436, 2.435, 13.816], [0.003, 7.311, 12.825], [-4.871, 7.311, 12.825], [0.003, 2.437, 12.823], [-2.437, 1.225, 11.42], [-2.437, 6.101, 11.424], [-7.311, 6.099, 11.422], [-2.434, 3.65, 11.419], [-2.434, 8.523, 11.423], [2.44, 3.648, 11.422], [-4.872, 4.874, 11.423], [0.001, -0.0, 11.422], [0.002, 4.874, 11.42], [-4.874, 2.438, 10.339], [-4.873, 7.311, 10.339], [0.001, 2.437, 10.338], [-3.656, 4.874, 9.016], [-8.53, 4.874, 9.016], [1.218, 4.874, 9.016], [-1.218, 4.874, 9.016], [-6.093, 4.874, 9.016], [3.656, 4.874, 9.016], [-2.437, 2.437, 9.016], [-2.437, 7.311, 9.016], [2.437, 2.437, 9.016], [-0.0, 7.311, 7.788], [-4.874, 7.311, 7.788], [-0.0, 2.437, 7.788], [2.437, 6.087, 6.641], [-2.437, 6.087, 6.641], [-7.311, 6.087, 6.641], [-2.437, 3.661, 6.641], [-7.311, 3.661, 6.641], [2.437, 3.661, 6.641], [-4.874, 4.874, 6.46], [-4.874, 9.748, 6.46], [-0.0, 4.874, 6.46], [-4.873, 2.436, 5.5], [-4.873, 7.31, 5.5], [0.002, 2.436, 5.5], [0.147, 7.451, 15.933], [4.787, 7.224, 15.922], [-2.494, 9.669, 16.755], [2.64, 9.99, 16.744], [7.201, 9.589, 16.734], [-0.033, 12.135, 15.925], [0.176, 9.866, 19.509], [3.501, 8.158, 19.671], [6.896, 6.944, 19.68], [-2.284, 7.442, 19.727], [0.885, 5.915, 19.69], [4.497, 4.44, 19.58], [0.628, 7.927, 22.66], [3.877, 6.302, 22.66], [-2.621, 9.552, 22.66], [3.065, 10.364, 22.66], [6.314, 8.739, 22.66], [-0.184, 11.989, 22.66], [0.222, 9.958, 25.636], [3.471, 8.333, 25.636], [6.721, 6.709, 25.636], [-2.215, 7.521, 25.636], [1.034, 5.896, 25.636], [4.284, 4.272, 25.636]]}, "work_of_adhesion_is_capped": "The calculated work to part is larger than the metal's own work of cohesion, so the work of adhesion is the latter. The work to part is the interface's, and a margin of under about 0.1 J/m² doesn't settle which would break first.", "notes_on_the_results": {"warnings": ["The first layer's atoms have moved sideways against one another by 0.8 Å in rms, so that layer has turned or rearranged under the rest of the film, and the results are for that structure. In PET-MAD this placing takes 1.39 J/m² to part, against a median of 1.39 for all 16."]}, "run_times": ["search of a film's placings with PET-MAD (72 atoms): 56 s on 16 vCPUs (AMD EPYC).", "r²SCAN+rVV10 relaxation of a slab, 5 runs (24 to 72 atoms): 16 to 106 s each on 16 vCPUs (AMD EPYC)."]}